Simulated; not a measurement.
{"formula": "Ti2Sn", "space_group": "Pnma", "property": "magnetic ground state among collinear orders", "method": {"name": "r²SCAN", "program": "dft", "known_error": "On metals with no moment on V to Ni or in an f shell in our tests, it told rightly whether a magnet has a net moment or is an antiferromagnet in 4 of 7, gave moments to 7 of 18 that have no magnetic order, and made weak magnets' moments several times too large. Its competing phases and elements may have used any of our builds. Put on one zero, their energies agreed within 0.13 meV per atom in nine of ten, but about one magnetic run in fifty ended in another state."}, "notes": ["The moments are spins alone, and a site's is that within a sphere whose radius is about 0.4 of its atom's shortest bond.", "A label such as Ti1 counts that element's sites, in the structure's order.", "The values with spin–orbit coupling rest on a further run, with no atom moved and the spins started along c. All the others leave it out.", "r²SCAN can give a metal moments that are too large, or that the real one lacks, and can choose the wrong order."], "caution": "Some of these results are doubtful; see the notes after them.", "values": {"magnetic_order": "antiferromagnetic", "kind_of_order_is_decided_in_this_method": false, "net_moment_μB_per_formula_unit": 0.0, "site_moments_μB": {"Ti1": [0.62, -0.62], "Ti2": [0.64, -0.64]}, "with_spin_orbit": {"sizes_of_spin_moments_μB": {"Ti": 0.63}}, "without_it_on_the_same_k_points": {"sizes_of_spin_moments_μB": {"Ti": 0.63}}, "list_of_orders": [{"order": "spins opposed in none of the Ti2–Ti2 pairs at 2.84 Å, all of the Ti1–Ti2 pairs at 2.87 Å and half of the Ti1–Ti1 pairs at 2.94 Å", "energy_meV_per_magnetic_atom": -2.0}, {"order": "spins opposed in none of the Ti2–Ti2 pairs at 2.84 Å and all of the Ti1–Ti2 pairs at 2.87 Å (0.6 μB on only 3/4 of the Ti)", "energy_meV_per_magnetic_atom": -1.6}, {"order": "parallel spins (0.2 to 0.7 μB on only 3/4 of the Ti)", "energy_meV_per_magnetic_atom": 0.0}, {"order": "parallel spins (0.7 μB on only half of the Ti)", "energy_meV_per_magnetic_atom": 0}, {"order": "the ground state's order (spins opposed in all of the Ti2–Ti2 pairs at 2.84 Å, none of the Ti1–Ti2 pairs at 2.87 Å and all of the Ti1–Ti1 pairs at 2.94 Å)", "energy_meV_per_magnetic_atom": 3.5}]}, "structure": {"cell": {"a": 5.614, "b": 4.556, "c": 8.664}, "sites": [["Ti", "4c", 0.1256, 0.25, 0.1968], ["Ti", "4c", 0.1508, 0.25, 0.5325], ["Sn", "4c", 0.1696, 0.25, 0.8644]], "relaxed_in": "r²SCAN", "starting_structure": "a calculated one from the Alexandria database"}, "ground_state": {"method": "r²SCAN", "program": "dft", "energy_above_hull_meV_per_atom": 0}, "notes_on_the_results": {"notes": ["By their coarse meshes of k-points, the list's energies can be several meV off.", "The magnetic order is undecided, since the lowest states are too close to rank with confidence. One of them has a net moment of 0.7 μB per formula unit, and the values are for another. Spins are opposed in all of the Ti2–Ti2 pairs at 2.89 Å and in none of the Ti1–Ti2 pairs at 2.91 Å. The spins form (100) layers 1.2 to 1.6 Å apart, two up and two down.", "This is the lowest state found from 15 collinear starts. The list's distances and energies, per Ti, are from rougher runs with fewer k-points, on the structure relaxed from parallel spins. With the two compared states relaxed and with the full k-points, this state lies 2.4 meV per Ti below parallel spins. The order that is lowest in the list ends 0.1 meV per Ti above this one. The list leaves out further states, from +7.8 up."]}}